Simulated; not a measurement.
{"formula": "Ba2CaS3", "space_group": "Immm", "property": "spin–orbit splittings at the band edges", "method": {"name": "r²SCAN with spin–orbit coupling", "program": "dft", "known_error": "In our tests on 11 semiconductors with no atom heavier than tellurium, r²SCAN's split-off energies were typically 5% under the measured ones (in Carrier and Wei, arXiv:cond-mat/0403409), while its gaps are usually too narrow, and its spin splittings have had only one test against measurement (Sakano et al., arXiv:1205.3005)."}, "notes": ["The bands, and so the gap, were made self-consistent with spin–orbit coupling, with no atom moved.", "The crystal has an inversion, which with time reversal keeps every level twofold, so no band's spins are split.", "Coordinates of k are in the reciprocal axes of the conventional cell.", "The remaining notes are on the crystal's structure and ground state.", "The gap in r²SCAN+rVV10 is typically 20 to 30% too narrow, by our tests."], "values": {"r²SCAN_gap_without_the_coupling_eV": 2.55, "r²SCAN_gap_with_the_coupling_eV": 2.51, "valence_top_at": "Γ", "conduction_bottom_at": "zone-boundary point k = (0, 0, 1)", "valence_split_off_energy_eV": 0.13, "valence_spin_splitting_meV": 0, "valence_spin_splitting_coefficient_α_eV_Å": 0, "conduction_spin_splitting_meV": 0, "conduction_spin_splitting_coefficient_α_eV_Å": 0}, "structure": {"cell": {"a": 4.321, "b": 6.219, "c": 13.119}, "sites": [["Ba", "4i", 0, 0, 0.3318], ["Ca", "2a", 0, 0, 0], ["S", "2d", 0.5, 0, 0.5], ["S", "4j", 0.5, 0, 0.1497]], "relaxed_in": "r²SCAN+rVV10", "starting_structure": "a calculated one from the Alexandria database"}, "ground_state": {"method": "r²SCAN+rVV10", "program": "dft", "energy_above_hull_meV_per_atom": 62, "magnetic_order": "none"}, "notes_on_the_results": {"notes": ["Without the coupling, the valence edge at Γ has three levels within 29 meV. With it, the second pair of levels there lies 19 meV lower than the first, and the third 138 meV lower. That fits one threefold level which the crystal field has split, with a split-off energy of 127 meV, though the levels' orbitals weren't examined.", "Without the coupling, the conduction edge isn't a threefold level that lies clear of the other bands, so it gets no split-off energy."]}, "run_times": {"this_property": ["r²SCAN single point, 2 runs (6 atoms): 7 s (48 k-points) and 12 s (240 k-points) on 4 vCPUs (Intel Xeon).", "r²SCAN single point with band energies, 2 runs (6 atoms, 48 k-points): 8 s (bands at 25 k-points) and 16 s (bands at 78 k-points) on 4 vCPUs (Intel Xeon).", "r²SCAN+SOC single point with band energies (6 atoms, 48 k-points, with a search for the band edges over many further k-points): 13 s on 16 vCPUs (Intel Xeon).", "Together these used 6.3 vCPU-minutes."]}}